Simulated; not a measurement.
{"formula": "Na3In3TeS8", "space_group": "R-3m", "property": "effective masses", "method": {"name": "r²SCAN without spin–orbit coupling or phonons, as the bare bands' conductivity masses, averaged over each edge's carriers at 300 K", "program": "The DFT code and BoltzTraP2 26.3.1", "known_error": "In our tests against HSE06 with spin–orbit coupling, r²SCAN's mean masses were 8% off for the electrons of 12 semiconductors and 13% off for the holes of nine, which were mostly too light."}, "notes": ["A carrier's mass is the harmonic mean over directions.", "The distance to the next band is the least at one k-point, among the states within 0.1 eV of the edge.", "Coordinates of k are in the reciprocal axes of the conventional cell.", "The remaining notes are on the crystal's structure and ground state.", "The gap in r²SCAN is typically 20 to 30% too narrow, by our tests."], "structure": {"cell": {"a": 7.623, "c": 20.149}, "sites": [["Na", "9d", 0.5, 0, 0.5], ["In", "9e", 0.5, 0, 0], ["Te", "3a", 0, 0, 0], ["S", "6c", 0, 0, 0.2612], ["S", "18h", 0.165, 0.835, 0.5926]], "relaxed_in": "r²SCAN", "starting_structure": "a calculated one from the Alexandria database"}, "values": {"electron_mass_mₑ": 0.47, "electron_masses_by_direction_mₑ": {"in the ab plane": 0.4, "along c": 0.73}, "electron_density_of_states_mass_mₑ": 0.76, "effective_density_of_conduction_states_at_300_K_per_cm3": 1.7e+19, "conduction_bottom_at": "Γ", "distance_to_the_next_conduction_band_eV": 0.0, "hole_mass_mₑ": 1.3, "hole_masses_by_direction_mₑ": {"in the ab plane": 0.9, "along c": 6.5}, "hole_density_of_states_mass_mₑ": 4.9, "effective_density_of_valence_states_at_300_K_per_cm3": 2.7e+20, "valence_top_at": "near k = (0.31, 0.39, 0.5)", "distance_to_the_next_valence_band_eV": 0.81}, "ground_state": {"method": "r²SCAN", "program": "dft", "energy_above_hull_meV_per_atom": 20, "magnetic_order": "none"}, "notes_on_the_results": {"notes": ["Two bands meet at the conduction bottom, to within 5 meV."]}, "run_times": {"this_property": ["r²SCAN single point with band energies, 3 runs (15 atoms, 3×3×3 k-mesh): from 13 s (bands at 10 k-points) to 30 s (bands at 28 k-points) on 4 vCPUs (Intel Xeon), summing to 56 s.", "r²SCAN single point with band energies, 4 runs (15 atoms, 3×3×3 k-mesh): from 9 s (bands at 177 k-points) to 25 s (bands at 320 k-points) on 16 vCPUs, summing to 62 s.", "BoltzTraP2, band interpolation and Boltzmann transport (15 atoms, 5 bands, 436 irreducible k-points): 12 s on 4 vCPUs (Intel Xeon).", "Together these used 21 vCPU-minutes."]}}